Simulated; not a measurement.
{"formula": "Ca5CuIn4", "space_group": "P4/mmm", "property": "Bader charges", "method": {"name": "r²SCAN, with Bader's analysis of the density", "program": "our DFT code", "known_error": "In our tests on over 100 crystals, our DFT code's and VASP's mean charges of an element differed by 0.01 e in the median, and by about 0.3 e at most, in perchlorates, where our DFT code's match a calculation with all the electrons."}, "notes": ["A Bader charge is not an oxidation state: in a salt it's usually smaller, and in an alloy it also counts how the atoms share the space.", "Our own script averages the atoms' charges, and gives any maximum of the density on a bond between two like atoms of a non-metal or metalloid to those atoms.", "Electrons between the atoms, as in an electride, count as an atom's unless the density has a maximum there."], "values": {"mean_charges_e": {"Ca": 1.3, "Cu": -1.37, "In": -1.29}, "mean_basin_volumes_Å3": {"Ca": 15.5, "Cu": 32.9, "In": 40.2}}, "structure": {"cell": {"a": 3.766, "c": 19.118}, "sites": [["Ca", "1a", 0, 0, 0], ["Ca", "2g", 0, 0, 0.2052], ["Ca", "2g", 0, 0, 0.4113], ["Cu", "1d", 0.5, 0.5, 0.5], ["In", "2h", 0.5, 0.5, 0.1035], ["In", "2h", 0.5, 0.5, 0.3075]], "relaxed_in": "r²SCAN", "starting_structure": "a calculated one from the Alexandria database"}, "ground_state": {"method": "r²SCAN", "program": "our DFT code", "energy_above_hull_meV_per_atom": 54, "magnetic_order": "none"}, "run_times": {"this_property": ["Our DFT code, r²SCAN single point with Bader charges (10 atoms, 507 k-points): 25 s on 4 vCPUs (AMD EPYC)."]}}